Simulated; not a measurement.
{"formula": "Pb(OH)Br", "space_group": "Pnma", "property": "lattice thermal conductivity", "of": {"temperature_K": 300}, "method": {"name": "the phonons' Boltzmann equation with three-phonon, four-phonon and isotope scattering, and wave-like tunnelling between branches, on forces from r²SCAN", "program": "The DFT code, phono3py 4.13 and FourPhonon 1.3, with our own scripts for the force constants", "known_error": "In our tests near 300 K, some in PBEsol, crystals that were too anharmonic for this method or had imaginary modes came out at 0.3 to 4 times the measured value."}, "notes": ["The crystal is taken as perfectly ordered, and any mixing of its elements on one kind of site, as in a solid solution, would usually lower the conductivity, and greatly if their masses differ widely.", "Wavevectors q are in the reciprocal axes of the conventional cell.", "The vibrations are calculated without spin–orbit coupling, which can shift them with such heavy atoms.", "The remaining notes are on the crystal's structure and ground state.", "The gap in r²SCAN is typically 20 to 30% too narrow, by our tests.", "With spin–orbit coupling a gap in r²SCAN is usually too narrow, so it needn't be nearer the real one than the gap without."], "caution": "Some of these results are doubtful; see the notes after them.", "structure": {"cell": {"a": 7.447, "b": 4.11, "c": 10.078}, "sites": [["Pb", "4c", 0.1954, 0.25, 0.0822], ["O", "4c", 0.3794, 0.25, 0.4612], ["H", "4c", 0.3018, 0.25, 0.3842], ["Br", "4c", 0.4418, 0.25, 0.8187]], "relaxed_in": "r²SCAN", "starting_structure": "a calculated one from the Materials Project"}, "values": {"conductivity_W_per_m_K": null}, "ground_state": {"method": "r²SCAN", "program": "dft", "energy_above_hull_meV_per_atom": 0, "magnetic_order": "none"}, "notes_on_the_results": {"notes": ["The conductivity isn't settled, since the calculation gives its phonons a mean width of 24.7% of their frequencies, counting none as over 100%, which is too wide for the method, whose limit is 8%. That width may be the method's error, since the crystal has stiff bonds, with phonons up to 3739 cm⁻¹, and where such bonds swing, as in a molecular ion, this method can overstate four-phonon scattering. Without four-phonon scattering, whose calculated rates are unsure once they are so high, the mean width would be 5.8%. The fitted force constants give no imaginary phonon.", "The solution itself came to 0.91 W/(m K), as a mean over directions. That and the figures below may be far off, and count as no values. In our tests, crystals that were too anharmonic mostly came out at 0.4 to 0.9 times their measured conductivities, but CuI at 4 times. The force constants were fitted to the forces in 86 randomly displaced supercells, with Born charges found by perturbation theory with r²SCAN.", "By direction, the solution came to 0.83 W/(m K) along a, 0.63 along b and 1.28 along c.", "The heat capacity is 1.70 MJ/(m³ K). In displacements as large as classical thermal motion's, the cubic forces are 22% of the harmonic ones. The strongest bonds set that figure, which says little of a loosely held atom. Over all the modes, most of which carry little heat, the phonons' widths are on average 24.7% of their frequencies, and would be 5.8% without four-phonon scattering. Four-phonon collisions make 42% of the scattering of those that carry the heat.", "Half of the heat is carried by phonons below 47 cm⁻¹, and nine tenths below 245, in a spectrum that reaches 3739 and whose widest gap runs from 681 to 3734. Half is carried by free paths of over 1.3 nm, in modes that hold 4.0% of the heat capacity. Half is carried by phonons that are faster than 1.2 km/s, and half by those that live longer than 1.4 ps. These medians follow whichever modes still carry the heat, so more scattering can raise them. Those figures are of the mean over directions. In the worst one, half of the heat is carried by modes that hold 5.8% of the heat capacity, and the carriers' velocities have a median component that way of 1.0 km/s, and their lifetimes a median of 0.93 ps. In the best, those are 0.22%, 1.0 km/s and 6.3 ps.", "By frequency, in steps of 50 cm⁻¹ from zero, the shares of the heat are 55, 26, 6, 0, 5 and 7%, with 1% above 300. By branch, counted from the lowest at each wavevector, the first 6 carry 10, 21, 8, 3, 6 and 6%, and the other 42 together 46%.", "These are the 8 modes with the largest shares of the heat on this mesh of 455 wavevectors, each with its number of equivalent wavevectors, its frequency, speed and lifetime, and their joint share: branch 2 at q = (1/7, 1/13, 1/5), ×8, 16 cm⁻¹, 1.4 km/s, 10 ps, 3.0%; branch 2 at q = (1/7, 0, 1/5), ×4, 13 cm⁻¹, 1.3 km/s, 20 ps, 2.9%; branch 2 at q = (0, 1/13, 1/5), ×4, 13 cm⁻¹, 1.4 km/s, 15 ps, 2.5%; branch 3 at q = (0, 0, 1/5), ×2, 17 cm⁻¹, 2.5 km/s, 6.7 ps, 2.1%; branch 2 at q = (0, 0, 1/5), ×2, 9 cm⁻¹, 1.3 km/s, 23 ps, 2.0%; branch 2 at q = (1/7, 1/13, 0), ×4, 13 cm⁻¹, 1.4 km/s, 12 ps, 2.0%; branch 3 at q = (1/7, 0, 0), ×2, 17 cm⁻¹, 2.5 km/s, 6.0 ps, 1.8%; branch 1 at q = (1/7, 1/13, 1/5), ×8, 15 cm⁻¹, 1.3 km/s, 7.3 ps, 1.7%. The modes nearest Γ also stand for the longer waves that the mesh misses, so their shares, and those of the lowest frequencies, depend on the mesh. The four-phonon rates are sampled at random, so the lifetime and share of a mode that is scattered mostly that way can be far off.", "It would be 33% higher without four-phonon scattering, the same with one isotope of each element, and the same by relaxation times, which treat every collision as resisting the flow. Tunnelling between modes gives 75% of it, or 0.68 W/(m K), which is left out of the shares of the heat above. Our own correction for the longest sound waves, which phono3py's mesh samples poorly, gives 3% of the conductivity. In grains of 100 nm, whose walls scatter every phonon, it is 0.90 W/(m K), or 99% as much. That includes 0.68 W/(m K) of tunnelling, which was calculated again with the walls' scattering added to the modes' widths. Of the heat in those grains, tunnelling aside, half is carried below 49 cm⁻¹ and nine tenths below 246, and the lowest three branches carry 35%. With tunnelling, the conductivity within such a grain is 0.82 W/(m K) along a, 0.62 along b and 1.26 along c. Tunnelling isn't calculated again for the mean values without four-phonon scattering and with one isotope of each element, but is held at 0.68 W/(m K).", "By the fitted force constants, the lowest optical mode at Γ is 21 cm⁻¹, moving the atoms mostly along b, with 96% of its kinetic energy on Pb; and the lowest mode of the waves that double the cell, at q = (0, 0, 1/2), is 16 cm⁻¹, moving the atoms mostly along b, with 85% of its kinetic energy on Pb and 11% on Br. Under 40 cm⁻¹ the fit can be off by tens of cm⁻¹, and can hide a weak instability. A mode can be low because its atoms are heavy, so these shares needn't show which atom is held most loosely.", "At 300 K its phonons are strongly damped. Heat then also shifts their frequencies, which is left out, and can change the value by a third or more. The widths and the four-phonon share may be too high, and the conductivity too low, since the crystal has stiff bonds, with phonons up to 3739 cm⁻¹, and where such bonds swing, as in a molecular ion, this method can overstate four-phonon scattering. Hydrogen's zero-point motion is large, and its effect on the force constants is left out. In our test, r²SCAN gave LiH 1.5 times its measured conductivity, and NaH 3 times a pressed pellet's.", "A separate calculation of its harmonic spectrum, by frozen waves, found no imaginary mode at its own wavevectors."]}, "run_times": {"this_property": ["Drawing of randomly displaced supercells: 1 s on 4 vCPUs (AMD EPYC).", "r²SCAN single point, 5 runs (80 atoms): from 9 s (2 k-points) to 21 s (2×2×2 k-mesh) on 16 vCPUs (AMD EPYC), summing to 74 s.", "r²SCAN single point, 81 runs: from 6 s (48 atoms, 2×2×2 k-mesh) to 15 s (80 atoms, 4 k-points) on 16 vCPUs (AMD EPYC), summing to 13 min.", "r²SCAN single point, 4 runs (64 atoms): from 15 s (2 k-points) to 23 s (3 k-points) on 4 vCPUs (AMD EPYC), summing to 78 s.", "r²SCAN DFPT permittivity and Born charges with their ground state (16 atoms, 36 k-points, further k-points of its own for the field's response): 13 s on 16 vCPUs (AMD EPYC).", "phono3py and FourPhonon, phonon Boltzmann transport with three-phonon scattering and randomly sampled four-phonon processes, after a fit of force constants to given forces (16 atoms, 455 three-phonon q-points): 2.7 min on 16 vCPUs (AMD EPYC).", "Together these used 4.7 vCPU-hours."]}}